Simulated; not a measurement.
{"formula": "BiI3", "space_group": "P-31m", "property": "point defect", "of": {"defect": "interstitial Cu"}, "method": {"name": "HSE06 supercell at one k-point, with the atoms held where r²SCAN+rVV10 left them after a search in PBEsol, and corrected for its size", "program": "VASP 6.6.1, with our DFT code for the band gap and the permittivities, and pydefect 0.10.1 for the correction"}, "notes": ["Charges from +3 to −1 were calculated, in a supercell of 48 atoms whose images lie 13.0 Å apart. There, at one mean-value k-point, away from Γ, VASP relaxed 16 defect structures with PBEsol, and then, with r²SCAN+rVV10, the best at each charge that the defect held. A relaxation stops, often at its first step in the second functional, once it is predicted to gain under 4 meV more in the first or 8 meV in the second, and that gain is counted. One that runs out of steps may have up to 50 meV left. The size correction (after Kumagai and Oba) uses a static permittivity of 6.0 to 17.3 by axis.", "Where Cu has a partly filled d or f shell, its levels are less sure, since its structures and spins come from semilocal functionals, and a hybrid too can misplace such a shell.", "Each charge's spin was chosen at a k-point that splits degenerate levels, and in PBEsol unless another came close there, so a higher one may be the true one. Only the nearest neighbours are listed, so longer bonds may be left out.", "The remaining notes are on the crystal's structure and ground state.", "Without spin–orbit coupling, the gap in r²SCAN+rVV10 of a compound of Pb, Bi or Po can be far wider than the real one, as it is in PbTe and Bi₂Te₃.", "With spin–orbit coupling a gap in r²SCAN+rVV10 is usually too narrow, so it needn't be nearer the real one than the gap without."], "caution": "Some of these results are doubtful; see the notes after them.", "structure": {"cell": {"a": 7.532, "c": 7.001}, "sites": [["Bi", "2c", "1/3", "2/3", 0], ["I", "6k", 0.3336, 0, 0.2572]], "relaxed_in": "r²SCAN+rVV10", "starting_structure": "a calculated one from the Materials Project"}, "values": {"host_band_gap_eV": 2.88, "stable_charges": [2, 1, 0, -1], "transition_levels": [{"charges": "+2/+1", "above_valence_band_eV": 0.46, "below_conduction_band_eV": 2.42}, {"charges": "+1/0", "above_valence_band_eV": 2.38, "below_conduction_band_eV": 0.5}, {"charges": "0/-1", "above_valence_band_eV": 2.54, "below_conduction_band_eV": 0.34}]}, "ground_state": {"method": "r²SCAN+rVV10", "program": "our DFT code", "energy_above_hull_meV_per_atom": 0, "magnetic_order": "none"}, "notes_on_the_results": {"notes": ["VASP then ran HSE06 on five of the defect's structures and on the perfect cell, with the atoms held. Those are the states that were stable in r²SCAN or might become so, with any other spin that lay lowest in PBEsol but that neither of the two could hold, and the hybrid hasn't tested any other charge. The valence-band top is the perfect cell's highest level, moved by r²SCAN's step from its k-point to the true top, and the gap of 2.9 eV is HSE06's by our DFT code. These values leave out spin–orbit coupling, which narrows the ground state's gap by 1.29 eV.", "As the Fermi level rises through the gap, the defect's charge goes from +2 to +1, then 0, then −1. (+2/+1) lies 0.46 eV above the valence-band top and 2.42 eV below the conduction-band bottom. (+1/0) lies 2.38 eV above the valence-band top and 0.50 eV below the conduction-band bottom. (0/−1) lies 2.54 eV above the valence-band top and 0.34 eV below the conduction-band bottom.", "Counting from the valence-band top, the study from r²SCAN+rVV10's energies, in the same gap, has (+2/+1) at 0.57 eV; (+1/0) at 2.32 eV; (0/−1) at 2.56 eV.", "At a charge of +1, it has 6 I at 2.86 to 2.92 Å. At a charge of 0, with one unpaired electron and 62% of the atoms' spin on one Bi, it has 4 I at 2.55 to 2.85 Å and 1 Bi at 2.90 Å. At a charge of +2, with one unpaired electron and 48% of the atoms' spin on one Cu, it has 6 I at 2.69 to 3.26 Å. At a charge of −1, it has 2 I at 2.54 to 2.58 Å and 1 Bi at 2.57 Å, and 3 I atoms have moved 0.7 to 0.8 Å away from it.", "The charge 0 is stable by only 0.08 eV, which is within this method's error, so it may not be stable at all. In the study in r²SCAN, the last electron at a charge of −1 is bound hardly more deeply, if at all, than one that traps itself in the perfect crystal, which gains 0.20 eV with its self-interaction avoided. So it may belong or pass to the host, and that charge may not be stable. In such a compound of Bi, HSE06's gap may be too wide as well as too narrow, and the levels' depths err with it."], "on_the_method": {"known_error": "This sort of defect wasn't checked systematically, but donors' levels deeper than 0.1 eV were 0.3 eV from measured ones on average, and anion vacancies' 0.5 eV."}}, "run_times": {"this_property": ["Our DFT code, r²SCAN single point, 2 runs (8 atoms): 8 s (36 k-points) and 12 s (150 k-points) on 4 vCPUs (AMD EPYC).", "Our DFT code, r²SCAN single point with band energies, 3 runs (8 atoms, 36 k-points): from 8 s (bands at 3 k-points) to 15 s (bands at 38 k-points) on 4 vCPUs (AMD EPYC), summing to 34 s.", "Our DFT code, HSE06 single point (8 atoms, 36 k-points): 43 s on 16 vCPUs (AMD EPYC).", "Our DFT code, r²SCAN single point with band energies (8 atoms, 4×4×4 k-mesh, bands at 4 k-points): 11 s on 4 vCPUs (AMD EPYC).", "Our DFT code, r²SCAN DFPT Γ-point phonons, permittivity and Born charges with their ground state (8 atoms, 4×4×4 k-mesh, further k-points of its own for the field's response): 37 s on 16 vCPUs (AMD EPYC).", "pydefect, finite-size charge corrections, 22 runs: 2 to 3 s each on 4 vCPUs, summing to 55 s.", "Its runs, timed or not, include those on the perfect crystal, and the semilocal search for the defect's structures."]}}